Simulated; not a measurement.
{"formula": "SrPo", "space_group": "Fm-3m", "property": "infrared spectrum", "method": {"name": "r²SCAN+rVV10, from the harmonic vibrations at Γ and the Born charges, with the response to a field in r²SCAN", "program": "dft", "known_error": "In our tests of r²SCAN on 200 measured infrared and Raman lines of 41 crystals, half of the frequencies were within 1.6% and nine in ten within 7%, soft ones worst, but no intensity was compared with a measurement."}, "notes": ["By symmetry, the optical modes are T1u, seen in infrared spectra alone.", "The lines are at their harmonic, transverse frequencies. Stability away from Γ wasn't calculated. Intensities are areas, averaged over directions and for a mole of the formula as it's written. A relative one has the largest as 100. Only the main shares of the kinetic energy are given.", "The values leave out spin–orbit coupling.", "The remaining notes are on the crystal's structure and ground state.", "Rough estimates, from structures that learned potentials relaxed, put some other structures of this formula higher, and DFT didn't calculate them.", "Nearly all the compounds of Po from which the hull is built are copies of like elements' compounds, so a missing competing phase is likelier than usual.", "Without spin–orbit coupling, the gap in r²SCAN+rVV10 of a compound of Pb, Bi or Po can be far wider than the real one, as it is in PbTe and Bi₂Te₃.", "With spin–orbit coupling a gap in r²SCAN+rVV10 is usually too narrow, so it needn't be nearer the real one than the gap without."], "values": {"infrared_active_lines": 1, "strongest_line_cm-1": 108, "its_intensity_km_per_mol": 263, "total_intensity_km_per_mol": 263, "highest_polar_longitudinal_frequency_cm-1": 144, "lines": [{"frequency_cm-1": 108, "symmetry": "T1u", "relative_intensity": 100, "raman_active": false, "kinetic_energy": "Sr 70%, Po 30%"}]}, "structure": {"cell": {"a": 6.811}, "sites": [["Sr", "4a", 0, 0, 0], ["Po", "4b", 0.5, 0.5, 0.5]], "relaxed_in": "r²SCAN+rVV10", "starting_structure": "a measured one from the Crystallography Open Database"}, "ground_state": {"method": "r²SCAN+rVV10", "program": "dft", "energy_above_hull_meV_per_atom": 0, "magnetic_order": "none"}, "notes_on_the_results": {"notes": ["The Born charges, as means over directions and each element's atoms, are 2.36 for Sr and −2.36 for Po. A flat surface's strongest phonon polariton, at which the permittivity is −1, lies at 139 cm⁻¹."]}, "run_times": {"this_property": ["r²SCAN+rVV10 finite-difference Γ-point phonons with their ground state (2 atoms, 6×6×6 k-mesh): 20 s on 4 vCPUs (AMD EPYC).", "r²SCAN DFPT permittivity and Born charges with their ground state (2 atoms, 6×6×6 k-mesh, 6×6×6 k-mesh for the field's response in a reduced basis, 10×10×10 k-mesh for the sum of the electric susceptibility): 27 s on 4 vCPUs (AMD EPYC).", "Together these used 3.1 vCPU-minutes."]}}